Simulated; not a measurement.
{"series": "Loss of an alkene from X in Si(NMe2)3X, in the gas", "what_changes": "the ligand X", "about": "These values are gathered from the members' own records, and the series may have further members that aren't given here. A pair of members is compared in the methods that have both. The methods disagree on it if two put it in opposite orders, each by more than any stated margin, and it's otherwise too close to tell if one is within that margin. Signs are counted likewise. A percentage is null where the mean size is within the margin. Agreement between methods doesn't show that they're right.", "quantities": [{"quantity": "the reaction's enthalpy at 298 K, in kJ/mol", "methods_and_checks": ["Single points, in Gaussian bases, on PBE0-D3(BJ) structures, with shared vibrational and spin–orbit terms. CCSD(T) is in a triple-zeta basis, with MP2's correction to quadruple zeta. A member may never have been made. The check that follows covers only the members that are marked as within it. On 16 measured enthalpies of reductive elimination (of H2, CH4, SiH4 or a halogen, mostly from groups 13 and 14), ωB97M-V is off by a mean of 11 kJ/mol (3.7%), and passes the marks that were set beforehand."], "members": [{"member": "Si(NHEt)(NMe2)3 (X = NHEt, ethylamido)", "ωB97M-V": 70.0, "PBE0-D3(BJ)": 83.4, "r²SCAN-D4": 73.2, "ωB97M(2)": 70.8, "CCSD(T)": 65.6}, {"member": "Si(NHiPr)(NMe2)3 (X = NHiPr, isopropylamido)", "ωB97M-V": 71.6, "PBE0-D3(BJ)": 80.6, "r²SCAN-D4": 71.7, "ωB97M(2)": 72.9, "CCSD(T)": 68.8}, {"member": "Si(NHtBu)(NMe2)3 (X = NHtBu, tert-butylamido)", "ωB97M-V": 64.1, "PBE0-D3(BJ)": 67.7, "r²SCAN-D4": 59.9, "ωB97M(2)": 64.7, "CCSD(T)": 61.8}, {"member": "Si(NMe2)3(NEtMe) (X = NEtMe, ethylmethylamido)", "ωB97M-V": 82.4, "PBE0-D3(BJ)": 94.4, "r²SCAN-D4": 85.1, "ωB97M(2)": 83.8, "CCSD(T)": 78.5}, {"member": "Si(NMe2)3(NEt2) (X = NEt2, diethylamido)", "ωB97M-V": 75.7, "PBE0-D3(BJ)": 87.4, "r²SCAN-D4": 77.5, "ωB97M(2)": 77.0, "CCSD(T)": 72.1}, {"member": "Si(NMe2)3(NiPr2) (X = NiPr2, diisopropylamido)", "ωB97M-V": 50.3, "PBE0-D3(BJ)": 55.8, "r²SCAN-D4": 45.6, "ωB97M(2)": 50.5, "CCSD(T)": 47.4}, {"member": "Si(NMe2)3(OEt) (X = OEt, ethoxo)", "ωB97M-V": 60.8, "PBE0-D3(BJ)": 71.5, "r²SCAN-D4": 64.8, "ωB97M(2)": 60.9, "CCSD(T)": 55.3}, {"member": "Si(NMe2)3(OiPr) (X = OiPr, isopropoxo)", "ωB97M-V": 67.5, "PBE0-D3(BJ)": 73.5, "r²SCAN-D4": 68.6, "ωB97M(2)": 68.0, "CCSD(T)": 63.4}, {"member": "Si(NMe2)3(OtBu) (X = OtBu, tert-butoxo)", "ωB97M-V": 64.7, "PBE0-D3(BJ)": 65.7, "r²SCAN-D4": 62.4, "ωB97M(2)": 63.6, "CCSD(T)": 60.2}, {"member": "Si(NMe2)3(StBu) (X = StBu, tert-butanethiolato)", "ωB97M-V": 66.6, "PBE0-D3(BJ)": 73.4, "r²SCAN-D4": 65.2, "ωB97M(2)": 69.4, "CCSD(T)": 66.8}], "agreement": {"margin": 4.0, "all methods": {"on_each_member's_sign": {"agree": 10, "disagree": 0}, "on_each_pair's_order": {"agree": 27, "disagree": 2, "too_close_to_tell": 16}}, "PBE0-D3(BJ) against ωB97M-V": {"on_each_member's_sign": {"agree": 10, "disagree": 0}, "on_each_pair's_order": {"agree": 31, "disagree": 0, "too_close_to_tell": 14}, "mean_difference": 7.97, "mean_absolute_difference_as_percent_of_the_mean_size": 11.8, "mean_absolute_difference_in_changes_between_members_as_percent_of_their_mean_size": 48.6}, "r²SCAN-D4 against ωB97M-V": {"on_each_member's_sign": {"agree": 10, "disagree": 0}, "on_each_pair's_order": {"agree": 31, "disagree": 0, "too_close_to_tell": 14}, "mean_difference": 0.03, "mean_absolute_difference_as_percent_of_the_mean_size": 3.8, "mean_absolute_difference_in_changes_between_members_as_percent_of_their_mean_size": 37.0}, "ωB97M(2) against ωB97M-V": {"on_each_member's_sign": {"agree": 10, "disagree": 0}, "on_each_pair's_order": {"agree": 33, "disagree": 0, "too_close_to_tell": 12}, "mean_difference": 0.79, "mean_absolute_difference_as_percent_of_the_mean_size": 1.5, "mean_absolute_difference_in_changes_between_members_as_percent_of_their_mean_size": 11.7}, "CCSD(T) against ωB97M-V": {"on_each_member's_sign": {"agree": 10, "disagree": 0}, "on_each_pair's_order": {"agree": 31, "disagree": 0, "too_close_to_tell": 14}, "mean_difference": -3.38, "mean_absolute_difference_as_percent_of_the_mean_size": 5.1, "mean_absolute_difference_in_changes_between_members_as_percent_of_their_mean_size": 17.6}}}, {"quantity": "the saddle point's enthalpy over the separate reactants at 298 K, in kJ/mol", "methods_and_checks": ["Single points, in Gaussian bases, on PBE0-D3(BJ) structures, with shared vibrational and spin–orbit terms. CCSD(T) is in a triple-zeta basis, with MP2's correction to quadruple zeta. A member may never have been made. The check that follows covers only the members that are marked as within it. A check on 9 measured activation energies (of β-hydride elimination from alkyls of B, Al and Ga, and of the decay of SiH4, Si2H6 and GeH4) missed its marks, as only 5 gave a saddle in PBE0. With ωB97M-V added for such saddles, 9 of the same cases give one, and ωB97M-V is off by a mean of 10 kJ/mol (6.3%), and most on Si2H6, whose saddle lies under its products. Its changes between like molecules are 83% off, and too few are clear for a verdict."], "members": [{"member": "Si(NHEt)(NMe2)3 (X = NHEt, ethylamido)", "ωB97M-V": 288.7, "PBE0-D3(BJ)": 282.4, "r²SCAN-D4": 279.0, "ωB97M(2)": 290.6, "CCSD(T)": 289.8}, {"member": "Si(NHiPr)(NMe2)3 (X = NHiPr, isopropylamido)", "ωB97M-V": 292.0, "PBE0-D3(BJ)": 288.3, "r²SCAN-D4": 284.2, "ωB97M(2)": 293.7, "CCSD(T)": 292.6}, {"member": "Si(NHtBu)(NMe2)3 (X = NHtBu, tert-butylamido)", "ωB97M-V": 292.8, "PBE0-D3(BJ)": 285.9, "r²SCAN-D4": 280.9, "ωB97M(2)": 295.6, "CCSD(T)": 295.2}, {"member": "Si(NMe2)3(NEtMe) (X = NEtMe, ethylmethylamido)", "ωB97M-V": 282.9, "PBE0-D3(BJ)": 279.2, "r²SCAN-D4": 274.3, "ωB97M(2)": 283.3, "CCSD(T)": 282.1}, {"member": "Si(NMe2)3(NEt2) (X = NEt2, diethylamido)", "ωB97M-V": 283.3, "PBE0-D3(BJ)": 279.4, "r²SCAN-D4": 275.0, "ωB97M(2)": 284.5, "CCSD(T)": 283.5}, {"member": "Si(NMe2)3(NiPr2) (X = NiPr2, diisopropylamido)", "ωB97M-V": 289.9, "PBE0-D3(BJ)": 285.7, "r²SCAN-D4": 280.3, "ωB97M(2)": 291.9, "CCSD(T)": 291.2}, {"member": "Si(NMe2)3(OEt) (X = OEt, ethoxo)", "ωB97M-V": 267.5, "PBE0-D3(BJ)": 263.6, "r²SCAN-D4": 248.6, "ωB97M(2)": 268.7, "CCSD(T)": 271.0}, {"member": "Si(NMe2)3(OiPr) (X = OiPr, isopropoxo)", "ωB97M-V": 258.2, "PBE0-D3(BJ)": 251.9, "r²SCAN-D4": 235.7, "ωB97M(2)": 260.4, "CCSD(T)": 264.4}, {"member": "Si(NMe2)3(OtBu) (X = OtBu, tert-butoxo)", "ωB97M-V": 238.5, "PBE0-D3(BJ)": 229.8, "r²SCAN-D4": 213.4, "ωB97M(2)": 240.7, "CCSD(T)": 246.3}, {"member": "Si(NMe2)3(StBu) (X = StBu, tert-butanethiolato)", "ωB97M-V": 222.8, "PBE0-D3(BJ)": 209.4, "r²SCAN-D4": 189.2, "ωB97M(2)": 231.5, "CCSD(T)": 234.0}], "agreement": {"margin": 4.0, "all methods": {"on_each_member's_sign": {"agree": 10, "disagree": 0}, "on_each_pair's_order": {"agree": 36, "disagree": 0, "too_close_to_tell": 9}}, "PBE0-D3(BJ) against ωB97M-V": {"on_each_member's_sign": {"agree": 10, "disagree": 0}, "on_each_pair's_order": {"agree": 36, "disagree": 0, "too_close_to_tell": 9}, "mean_difference": -6.1, "mean_absolute_difference_as_percent_of_the_mean_size": 2.2, "mean_absolute_difference_in_changes_between_members_as_percent_of_their_mean_size": 11.9}, "r²SCAN-D4 against ωB97M-V": {"on_each_member's_sign": {"agree": 10, "disagree": 0}, "on_each_pair's_order": {"agree": 37, "disagree": 0, "too_close_to_tell": 8}, "mean_difference": -15.6, "mean_absolute_difference_as_percent_of_the_mean_size": 5.7, "mean_absolute_difference_in_changes_between_members_as_percent_of_their_mean_size": 36.6}, "ωB97M(2) against ωB97M-V": {"on_each_member's_sign": {"agree": 10, "disagree": 0}, "on_each_pair's_order": {"agree": 39, "disagree": 0, "too_close_to_tell": 6}, "mean_difference": 2.43, "mean_absolute_difference_as_percent_of_the_mean_size": 0.9, "mean_absolute_difference_in_changes_between_members_as_percent_of_their_mean_size": 7.5}, "CCSD(T) against ωB97M-V": {"on_each_member's_sign": {"agree": 10, "disagree": 0}, "on_each_pair's_order": {"agree": 39, "disagree": 0, "too_close_to_tell": 6}, "mean_difference": 3.35, "mean_absolute_difference_as_percent_of_the_mean_size": 1.3, "mean_absolute_difference_in_changes_between_members_as_percent_of_their_mean_size": 16.1}}}]}